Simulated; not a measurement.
{"formula": "Mg2MnNbN4", "space_group": "P2/m", "property": "electric field gradients and quadrupole couplings", "method": {"name": "r²SCAN", "program": "dft", "known_error": "In our tests on 74 crystals, none a known magnet or with a U, 83 quadrupole couplings lay typically 10% from the measured ones, but small ones can be far off, and in four salts with nearly degenerate d orbitals Fe's Mössbauer splittings were mostly 1.6 to 3 times too large."}, "notes": ["The gradients are for atoms at rest. Vzz is the tensor's principal value of largest size. A coupling is the size of eQVzz/h, for the isotope's tabulated quadrupole moment Q (Stone, IAEA, INDC(NDS)-0833, 2021). A site's number counts its element's sites in the structure's order.", "The gradients are those of the magnetic state, whose order, uneven filling of the orbitals or slight distortion can give a site a gradient or an asymmetry that the structure's symmetry forbids. Where it makes a site's atoms differ, the largest is given. An NQR line leaves out the hyperfine field of that order, which would split it.", "The remaining notes are on the crystal's structure and ground state.", "r²SCAN can give a metal moments that are too large, or that the real one lacks, and can choose the wrong order."], "caution": "The crystal's structure or ground state is in some doubt; see the notes after the results.", "values": {"sites": {"Mg1": {"Vzz_1e21_V_per_m2": -1.12, "asymmetry": 0.05, "isotope": "25Mg", "quadrupole_coupling_size_MHz": 5.38, "highest_NQR_line_MHz": 1.61}, "Mg2": {"Vzz_1e21_V_per_m2": 0.38, "asymmetry": 0.01, "isotope": "25Mg", "quadrupole_coupling_size_MHz": 1.85, "highest_NQR_line_MHz": 0.555}, "Mn": {"Vzz_1e21_V_per_m2": 2.95, "asymmetry": 0.2, "isotope": "55Mn", "quadrupole_coupling_size_MHz": 23.5, "highest_NQR_line_MHz": 7.0}, "Nb": {"Vzz_1e21_V_per_m2": -9.35, "asymmetry": 0.2, "Vzz_axis": "towards a neighbouring N", "isotope": "93Nb", "quadrupole_coupling_size_MHz": 72.4, "highest_NQR_line_MHz": 12.0}, "N1": {"Vzz_1e21_V_per_m2": -3.84, "asymmetry": 0.07, "isotope": "14N", "quadrupole_coupling_size_MHz": 1.9, "highest_NQR_line_MHz": 1.46}, "N2": {"Vzz_1e21_V_per_m2": 2.03, "asymmetry": 0.08, "isotope": "14N", "quadrupole_coupling_size_MHz": 1.0, "highest_NQR_line_MHz": 0.771}}}, "structure": {"cell": {"a": 5.2, "b": 3.087, "c": 5.283, "beta": 107.89}, "sites": [["Mg", "1a", 0, 0, 0], ["Mg", "1e", 0.5, 0.5, 0], ["Mn", "1f", 0, 0.5, 0.5], ["Nb", "1g", 0.5, 0, 0.5], ["N", "2m", 0.2506, 0, 0.7383], ["N", "2n", 0.2495, 0.5, 0.2703]], "relaxed_in": "r²SCAN", "starting_structure": "a calculated one from the Alexandria database"}, "ground_state": {"method": "r²SCAN", "program": "dft", "energy_above_hull_meV_per_atom": 69, "magnetic_order": "ferromagnetic", "kind_of_order_is_decided_in_this_method": false}, "notes_on_the_results": {"notes": ["By Löwdin's projections, Nb's d orbitals hold 3.57 electrons, and dxy + dx²−y² − (dxz + dyz)/2 − dz² is −0.01, with z along the axis of Vzz. These counts move charge from anions to cations, so they compare only between sites with like neighbours, and to about 0.03 electron. A positive imbalance makes Vzz more positive, but uneven p orbitals, which aren't counted, often outweigh it.", "At Mg1, Mg2, Mn, N1 and N2, a coarser mesh of k-points may change the gradient by up to a quarter, or by 0.04 × 10²¹ V/m² where it is small.", "The remaining notes are on the crystal's structure and ground state.", "The magnetic order is undecided, since the lowest states are too close to rank with confidence.", "Without a U, r²SCAN may turn an insulating nitride with moments into a metal: in our tests HSE06 opened a gap of over 0.3 eV in 12 of 40 such metals."]}, "run_times": {"this_property": ["r²SCAN single point with electric field gradients, 2 runs (8 atoms, spin-polarised): 46 s (2,420 k-points) and 86 s (4,732 k-points) on 16 vCPUs (AMD EPYC).", "r²SCAN single point (8 atoms, 1,024 k-points, spin-polarised): 31 s on 16 vCPUs (AMD EPYC).", "Together these used 43 vCPU-minutes."]}}